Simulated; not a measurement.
{"formula": "MgZr2TaN4", "space_group": "P2/m", "property": "orbital make-up of the electronic states", "method": {"name": "r²SCAN, with Löwdin's projections of the states", "program": "our DFT code", "known_error": "In our tests on 61 crystals, our DFT code and VASP agreed within 0.05 eV on a centre and 1 point on a share nine times in ten, but another choice of orbitals often changes a share by 10 to 60% of itself, and typically moves a centre by 0.1 eV, or by 0.3 for an early metal's d and 0.7 for a metal's p."}, "notes": ["Our DFT code projects the states on free atoms' orbitals, made orthogonal by Löwdin's method, and our own script averages over energy, so counts and shares are approximate.", "A shell's centre is the mean energy of the middle 80% of its filled states, over all its element's atoms, and its marks are the means around their 10% and 90% points. Its count includes its share of the bonds, so a formally empty shell has one too.", "What a shell has below the lowest energy that is counted, as in the 2s bands of N, O and F, is left out, so its count can be short.", "Energies are from the Fermi level, and states are counted down to −12 eV. A shell may have gaps between its marks, so its centre is a mean and needn't be a level. Weight in a distant band can pull a mark far out, and the centre too.", "Densities of states are of both spins, and are converged to about 5%, except beside narrow peaks and in dips. Those at the Fermi level are averaged over about 0.1 eV, so beside a steep edge they take in its tail.", "The rest of the states lies in shells that aren't named, such as most elements' outer s, or in no orbital, as between the atoms. Most metals' empty p shells aren't projected on, so their neighbours' counts and shares take in part of that weight.", "These states are calculated without spin–orbit coupling, which would split Ta 5d."], "structure": {"cell": {"a": 5.447, "b": 3.168, "c": 5.494, "beta": 109.39}, "sites": [["Mg", "1a", 0, 0, 0], ["Zr", "1e", 0.5, 0.5, 0], ["Zr", "1g", 0.5, 0, 0.5], ["Ta", "1f", 0, 0.5, 0.5], ["N", "2m", 0.2347, 0, 0.7464], ["N", "2n", 0.2413, 0.5, 0.2523]], "relaxed_in": "r²SCAN", "starting_structure": "a calculated one from the Alexandria database"}, "values": {"filled_shells": {"Zr 4d": {"electrons_per_atom": 2.4, "centre_eV": -4.5, "lower_mark_eV": -7.2, "upper_mark_eV": -0.6}, "Ta 5d": {"electrons_per_atom": 3.1, "centre_eV": -4.7, "lower_mark_eV": -7.3, "upper_mark_eV": -0.6}, "N 2p": {"electrons_per_atom": 4.3, "centre_eV": -5.25, "lower_mark_eV": -7.2, "upper_mark_eV": -3.3}}, "states_at_the_fermi_level_per_eV_per_atom": 0.26, "mean_states_per_eV_per_atom_in_ranges_from_the_fermi_level": {"−1.5 to 0 eV": 0.19, "−0.3 to 0 eV": 0.24, "0 to 0.3 eV": 0.28, "0 to 1.5 eV": 0.35}, "shares_at_the_fermi_level_percent": {"Zr 4d": 48, "Ta 5d": 28, "N 2p": 20, "the rest": 4}, "states_at_the_fermi_level_per_eV_per_atom_of_its_element": {"Zr 4d": 0.5, "Ta 5d": 0.59, "N 2p": 0.1}}, "ground_state": {"method": "r²SCAN", "program": "our DFT code", "energy_above_hull_meV_per_atom": 93, "magnetic_order": "none"}, "notes_on_the_results": {"notes": ["Within 1.5 eV of the Fermi level the density of states, per eV and atom and averaged over about 0.1 eV, is highest (0.45) at the upper end of that range. Within 1.5 eV of the Fermi level it is lowest (0.12) at the lower end of that range."]}, "run_times": {"this_property": ["Our DFT code, r²SCAN single point with density of states (8 atoms, 539 k-points, 3,549-point k-mesh for the density of states): 60 s on 16 vCPUs (Intel Xeon)."]}}